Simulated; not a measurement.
{"formula": "SrMgF4", "space_group": "P2_1", "property": "relaxed structure and ground state", "method": {"name": "r²SCAN", "program": "VASP 6.6.1", "in_general": "The crystal is relaxed with density functional theory in VASP, a plane-wave PAW code, using r²SCAN, a meta-GGA functional, with spin. DFT starts from a learned potential's guess (PET-MAD or PET-OMat) where that lies near the starting structure, and from the starting structure too where the guess goes far. A few collinear magnetic orders are tried wherever a moment survives, and the relaxation keeps the starting symmetry unless such an order lowers it. All this is at 0 K, for perfectly ordered crystals, without zero-point energy, spin–orbit coupling, a Hubbard U or long-range dispersion forces. VASP gives the energies, forces and stresses, and our own optimiser moves the atoms and the cell, with the stress corrected for the finite cutoff."}, "values": {"volume_Å3_per_atom": 13.16, "density_g_per_cm3": 3.95, "formation_energy_eV_per_atom": -4.042, "cohesive_energy_eV_per_atom": 5.18, "band_gap_eV": 7.74, "least_direct_gap_eV": 7.74, "magnetic_order": "none"}, "structure": {"cell": {"a": 7.461, "b": 16.865, "c": 7.796, "beta": 105.02}, "sites": [["Sr", "2a", 0.1588, 0, 0.1636], ["Sr", "2a", 0.1542, 0.67, 0.6611], ["Sr", "2a", 0.1687, 0.3348, 0.6654], ["Sr", "2a", 0.1829, 0.6797, 0.1681], ["Sr", "2a", 0.2152, 0.0183, 0.6829], ["Sr", "2a", 0.2312, 0.3537, 0.1827], ["Mg", "2a", 0.3264, 0.8594, 0.4564], ["Mg", "2a", 0.3265, 0.857, 0.956], ["Mg", "2a", 0.3318, 0.1933, 0.9599], ["Mg", "2a", 0.3382, 0.1924, 0.4557], ["Mg", "2a", 0.3377, 0.5243, 0.4619], ["Mg", "2a", 0.3419, 0.5249, 0.9583], ["F", "2a", 0.0899, 0.9197, 0.872], ["F", "2a", 0.096, 0.5838, 0.3866], ["F", "2a", 0.0988, 0.9245, 0.4281], ["F", "2a", 0.1008, 0.2586, 0.9268], ["F", "2a", 0.1127, 0.2594, 0.3752], ["F", "2a", 0.1114, 0.5886, 0.9132], ["F", "2a", 0.1606, 0.7655, 0.4275], ["F", "2a", 0.1712, 0.1, 0.4012], ["F", "2a", 0.1719, 0.4332, 0.9036], ["F", "2a", 0.1776, 0.0987, 0.9384], ["F", "2a", 0.2112, 0.4255, 0.4448], ["F", "2a", 0.2079, 0.7563, 0.9101], ["F", "2a", 0.2779, 0.1904, 0.693], ["F", "2a", 0.278, 0.8588, 0.1947], ["F", "2a", 0.3364, 0.5456, 0.7097], ["F", "2a", 0.3495, 0.5077, 0.2119], ["F", "2a", 0.3811, 0.8701, 0.7191], ["F", "2a", 0.3828, 0.2066, 0.2191], ["F", "2a", 0.4217, 0.9718, 0.4565], ["F", "2a", 0.425, 0.9676, 0.0049], ["F", "2a", 0.4317, 0.3049, 0.9507], ["F", "2a", 0.4345, 0.6337, 0.4484], ["F", "2a", 0.4514, 0.2979, 0.5236], ["F", "2a", 0.4513, 0.63, 0.0351]], "relaxed_in": "r²SCAN", "starting_structure": "a measured one from the Crystallography Open Database", "before_relaxation": {"space_group": "P2_1", "cell": {"a": 7.493, "b": 16.925, "c": 7.825, "beta": 105.04}, "sites": [["Sr", "2a", 0.1619, 0, 0.1651], ["Sr", "2a", 0.1635, 0.6701, 0.6649], ["Sr", "2a", 0.1692, 0.3342, 0.6655], ["Sr", "2a", 0.1836, 0.6773, 0.1689], ["Sr", "2a", 0.2084, 0.0159, 0.6802], ["Sr", "2a", 0.2217, 0.3509, 0.1805], ["Mg", "2a", 0.329, 0.8571, 0.4579], ["Mg", "2a", 0.3296, 0.8553, 0.9568], ["Mg", "2a", 0.3317, 0.1908, 0.9597], ["Mg", "2a", 0.3367, 0.1904, 0.4568], ["Mg", "2a", 0.3366, 0.5228, 0.4621], ["Mg", "2a", 0.3408, 0.523, 0.9577], ["F", "2a", 0.0934, 0.9186, 0.8749], ["F", "2a", 0.0952, 0.5835, 0.3906], ["F", "2a", 0.0993, 0.922, 0.4246], ["F", "2a", 0.1006, 0.2561, 0.9221], ["F", "2a", 0.1079, 0.2565, 0.3804], ["F", "2a", 0.1103, 0.5874, 0.9095], ["F", "2a", 0.1631, 0.7637, 0.4274], ["F", "2a", 0.1717, 0.0972, 0.4035], ["F", "2a", 0.1715, 0.4314, 0.9036], ["F", "2a", 0.1778, 0.0958, 0.9344], ["F", "2a", 0.2035, 0.4248, 0.4416], ["F", "2a", 0.2036, 0.7564, 0.9114], ["F", "2a", 0.2838, 0.1893, 0.6962], ["F", "2a", 0.2872, 0.8586, 0.1963], ["F", "2a", 0.3337, 0.5418, 0.7102], ["F", "2a", 0.3437, 0.5101, 0.2099], ["F", "2a", 0.3753, 0.867, 0.719], ["F", "2a", 0.3776, 0.2042, 0.2174], ["F", "2a", 0.4252, 0.97, 0.4613], ["F", "2a", 0.4286, 0.966, 0.0008], ["F", "2a", 0.4302, 0.3029, 0.9537], ["F", "2a", 0.4351, 0.6329, 0.4534], ["F", "2a", 0.4467, 0.297, 0.5192], ["F", "2a", 0.4481, 0.6293, 0.0251]]}}, "measured": ["Measured at 298 K: a = 7.493 Å, b = 16.925 Å, c = 7.825 Å and β = 105.04° (Ishizawa et al., Acta Crystallographica C, 2001; COD 2012071). The relaxed volume is 1.1% smaller. In the measured cell, the relaxed fractional coordinates put every atom within 0.08 Å of its measured place."], "notes_on_the_results": {"notes": ["Relaxed SrMgF₄: space group P2_1, 72 atoms in the primitive cell, 13.16 Å³ per atom, 3.95 g/cm³", "Neighbours: Sr1 and Sr3 have 9 F at 2.38 to 2.70 Å. Sr2 has 10 F (7 at 2.38 to 2.63 and 3 at 3.05 to 3.39 Å) and 2 Mg at 3.38 and 3.41 Å [2 more F at 3.68 to 3.75 Å]. Sr4 has 10 F (7 at 2.44 to 2.62 and 3 at 2.94 to 3.14 Å) [1 more F at 3.71 Å]. Sr5 has 10 F at 2.48 to 3.14 Å [2 more F at 3.43 to 3.45 Å]. Sr6 has 10 F at 2.41 to 2.90 Å. Mg1, Mg2, Mg3, Mg4, Mg5 and Mg6 have 6 F at 1.90 to 2.03 Å [MgF₆ octahedron, angles 77 to 102°]. F1, F2, F3, F4, F5, F6, F7, F8 and F9 have 1 Mg at 1.97 to 2.01 Å and 3 Sr at 2.44 to 2.65 Å. F10 has 1 Mg at 1.95 Å and 3 Sr (1 at 2.45, 1 at 2.48 and 1 at 2.94 Å). F11 and F12 have 1 Mg at 1.90 to 1.91 Å and 2 Sr at 2.38 to 2.44 Å. F13, F14 and F22 have 2 Mg at 1.94 to 2.02 Å (138 to 160° apart) and 2 Sr (1 at 2.53 to 2.60 and 1 at 2.94 to 3.10 Å). F15 and F24 have 2 Mg at 1.93 to 1.98 Å (141 to 159° apart) and 1 Sr at 2.48 to 2.62 Å. F16 has 2 Mg at 1.98 and 1.99 Å (163° apart) and 3 Sr (1 at 2.73 and 2 at 3.14 Å). F17, F19, F20, F21 and F23 have 2 Mg at 1.93 to 2.03 Å (135 to 154° apart) and 2 Sr at 2.61 to 2.90 Å. F18 has 2 Mg at 1.97 Å (156° apart) and 2 Sr at 2.71 and 3.39 Å. The shortest Sr–Mg distance is 3.30 Å, Mg–Mg 3.67 Å and Sr–Sr 3.89 Å.", "Formation energy: −4.042 eV per atom, from fcc Sr (space group Fm-3m, ferromagnetic in r²SCAN, unlike the real metal; the moments lower it by about 8 meV per atom), hcp Mg (space group P6_3/mmc) and F₂ molecules.", "Magnetism: no moments survive from a start with parallel spins.", "Band gap (r²SCAN): 7.74 eV, direct, at Γ."]}, "run_times": {"this_calculation": ["The learned potential PET-MAD, first guess at the structure, which DFT may not use (72 atoms): 14 s on 4 vCPUs (Intel Xeon).", "VASP, r²SCAN single point, 2 runs (72 atoms): 16 min (20 k-points) and 16 min (6 k-points, spin-polarised, light settings) on 16 vCPUs (AMD EPYC).", "The learned potential PET-OMat, finite-difference Hessian to precondition DFT's relaxation (72 atoms): 33 s on 4 vCPUs (Intel Xeon).", "VASP, r²SCAN relaxation (72 atoms, 6 k-points, 5 steps): 41 min on 16 vCPUs (AMD EPYC).", "VASP, r²SCAN single point with band energies (72 atoms, 12 k-points, bands at 47 k-points): 56 min on 16 vCPUs (Intel Xeon).", "Together these used 35 vCPU-hours."]}}